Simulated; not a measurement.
{"series": "On the (110) face of a rutile difluoride, a metal atom takes 2 OCH₃ in exchange for the surface's halide", "what_changes": "the compound", "about": "These values are gathered from the members' own records, and the series may have further members that aren't given here. A pair of members is compared in the methods that have both. The methods disagree on it if two put it in opposite orders, each by more than any stated margin, and it's otherwise too close to tell if one is within that margin. Signs are counted likewise. A percentage is null where the mean size is within the margin. Agreement between methods doesn't show that they're right.", "quantities": [{"quantity": "the energy to take up the last ligand from its acid, in eV", "methods_and_checks": ["A model of a step in thermal atomic layer etching. Materials and reagents are varied systematically, so this pair needn't be a known or workable etch. Each value is the energy of its equation's right side less the left, so a large positive one is a very unfavourable step. What isn't in square brackets is a gas. Each gas is the one written molecule, though some would condense or form dimers, as those of Al and Ga do strongly. Plane-wave PAW DFT, with no zero-point terms. Learned potentials proposed the structures, r²SCAN+rVV10 converged them, and any other method is a single point on those. RPBE has no dispersion term, so can put a state that dispersion binds, as it does a large adsorbed molecule, far too high. This sort missed our check against the temperatures at which chlorosilanes and TiCl₄ begin to etch fluoride powders, which tests only an order. Over 17 cases, the energy of an atom's whole removal from one flat face in r²SCAN+rVV10 put 28 of 38 like pairs (74%) in the measured order, where the mark was 75% and chance gives 50%. Those cases rest on seven slabs, and no other ligand or sort of surface was tested. With two or more ligands on the atom, one search alone can miss a far lower form. "], "members": [{"member": "MgF₂", "note": "[Mg with 1 OCH₃] + CH₃OH → [Mg with 2 OCH₃] + HF.", "r²SCAN+rVV10": 0.7, "HSE06-D3(BJ)": 0.64, "rev-vdW-DF2": 0.68, "RPBE": 1.04, "ωB97M-V": 0.66}, {"member": "NiF₂", "note": "[Ni with 1 OCH₃] + CH₃OH → [Ni with 2 OCH₃] + HF. HSE06-D3(BJ) is less sure here.", "r²SCAN+rVV10": 0.02, "HSE06-D3(BJ)": 0.11, "rev-vdW-DF2": -0.11, "RPBE": 0.36, "ωB97M-V": 0.05}, {"member": "ZnF₂", "note": "[Zn with 1 OCH₃] + CH₃OH → [Zn with 2 OCH₃] + HF.", "r²SCAN+rVV10": 0.15, "HSE06-D3(BJ)": 0.18, "rev-vdW-DF2": 0.09, "RPBE": 0.48, "ωB97M-V": 0.13}], "agreement": {"margin": 0.03, "all methods but RPBE": {"on_each_member's_sign": {"agree": 2, "disagree": 1}, "on_each_pair's_order": {"agree": 3, "disagree": 0}}, "all methods": {"on_each_member's_sign": {"agree": 2, "disagree": 1}, "on_each_pair's_order": {"agree": 3, "disagree": 0}}, "HSE06-D3(BJ) against r²SCAN+rVV10": {"on_each_member's_sign": {"agree": 2, "disagree": 0, "too_close_to_tell": 1}, "on_each_pair's_order": {"agree": 3, "disagree": 0}, "mean_difference": 0.02, "mean_absolute_difference_as_percent_of_the_mean_size": 20.7, "mean_absolute_difference_in_changes_between_members_as_percent_of_their_mean_size": 22.1}, "rev-vdW-DF2 against r²SCAN+rVV10": {"on_each_member's_sign": {"agree": 2, "disagree": 0, "too_close_to_tell": 1}, "on_each_pair's_order": {"agree": 3, "disagree": 0}, "mean_difference": -0.07, "mean_absolute_difference_as_percent_of_the_mean_size": 24.1, "mean_absolute_difference_in_changes_between_members_as_percent_of_their_mean_size": 16.2}, "ωB97M-V against r²SCAN+rVV10": {"on_each_member's_sign": {"agree": 2, "disagree": 0, "too_close_to_tell": 1}, "on_each_pair's_order": {"agree": 3, "disagree": 0}, "mean_difference": -0.01, "mean_absolute_difference_as_percent_of_the_mean_size": 10.3, "mean_absolute_difference_in_changes_between_members_as_percent_of_their_mean_size": 10.3}, "RPBE against r²SCAN+rVV10": {"on_each_member's_sign": {"agree": 2, "disagree": 0, "too_close_to_tell": 1}, "on_each_pair's_order": {"agree": 3, "disagree": 0}, "mean_difference": 0.337, "mean_absolute_difference_as_percent_of_the_mean_size": 116.1, "mean_absolute_difference_in_changes_between_members_as_percent_of_their_mean_size": 1.5}}}, {"quantity": "the energy for the atom to leave with its ligands, in eV", "methods_and_checks": ["A model of a step in thermal atomic layer etching. Materials and reagents are varied systematically, so this pair needn't be a known or workable etch. Each value is the energy of its equation's right side less the left, so a large positive one is a very unfavourable step. What isn't in square brackets is a gas. Each gas is the one written molecule, though some would condense or form dimers, as those of Al and Ga do strongly. Plane-wave PAW DFT, with no zero-point terms. Learned potentials proposed the structures, r²SCAN+rVV10 converged them, and any other method is a single point on those. RPBE has no dispersion term, so can put a state that dispersion binds, as it does a large adsorbed molecule, far too high. This sort missed our check against the temperatures at which chlorosilanes and TiCl₄ begin to etch fluoride powders, which tests only an order. Over 17 cases, the energy of an atom's whole removal from one flat face in r²SCAN+rVV10 put 28 of 38 like pairs (74%) in the measured order, where the mark was 75% and chance gives 50%. Those cases rest on seven slabs, and no other ligand or sort of surface was tested. With two or more ligands on the atom, one search alone can miss a far lower form. "], "members": [{"member": "MgF₂", "note": "[Mg with 2 OCH₃] → [vacancy] + Mg(OCH₃)₂. In r²SCAN+rVV10 the vacancy can heal by 1.0 eV.", "r²SCAN+rVV10": 6.2, "HSE06-D3(BJ)": 6.02, "rev-vdW-DF2": 5.47, "RPBE": 3.84, "ωB97M-V": 6.03}, {"member": "NiF₂", "note": "[Ni with 2 OCH₃] → [vacancy] + Ni(OCH₃)₂. In r²SCAN+rVV10 the vacancy can heal by 0.9 eV. HSE06-D3(BJ) is less sure here.", "r²SCAN+rVV10": 5.81, "HSE06-D3(BJ)": 5.28, "rev-vdW-DF2": 4.27, "RPBE": 2.23, "ωB97M-V": 5.97}, {"member": "ZnF₂", "note": "[Zn with 2 OCH₃] → [vacancy] + Zn(OCH₃)₂. In r²SCAN+rVV10 the vacancy can heal by 0.7 eV.", "r²SCAN+rVV10": 4.62, "HSE06-D3(BJ)": 4.14, "rev-vdW-DF2": 3.79, "RPBE": 1.89, "ωB97M-V": 4.55}], "agreement": {"margin": 0.03, "all methods but RPBE": {"on_each_member's_sign": {"agree": 3, "disagree": 0}, "on_each_pair's_order": {"agree": 3, "disagree": 0}}, "all methods": {"on_each_member's_sign": {"agree": 3, "disagree": 0}, "on_each_pair's_order": {"agree": 3, "disagree": 0}}, "HSE06-D3(BJ) against r²SCAN+rVV10": {"on_each_member's_sign": {"agree": 3, "disagree": 0}, "on_each_pair's_order": {"agree": 3, "disagree": 0}, "mean_difference": -0.397, "mean_absolute_difference_as_percent_of_the_mean_size": 7.2, "mean_absolute_difference_in_changes_between_members_as_percent_of_their_mean_size": 22.2}, "rev-vdW-DF2 against r²SCAN+rVV10": {"on_each_member's_sign": {"agree": 3, "disagree": 0}, "on_each_pair's_order": {"agree": 3, "disagree": 0}, "mean_difference": -1.03, "mean_absolute_difference_as_percent_of_the_mean_size": 18.6, "mean_absolute_difference_in_changes_between_members_as_percent_of_their_mean_size": 51.3}, "ωB97M-V against r²SCAN+rVV10": {"on_each_member's_sign": {"agree": 3, "disagree": 0}, "on_each_pair's_order": {"agree": 3, "disagree": 0}, "mean_difference": -0.0267, "mean_absolute_difference_as_percent_of_the_mean_size": 2.4, "mean_absolute_difference_in_changes_between_members_as_percent_of_their_mean_size": 20.9}, "RPBE against r²SCAN+rVV10": {"on_each_member's_sign": {"agree": 3, "disagree": 0}, "on_each_pair's_order": {"agree": 3, "disagree": 0}, "mean_difference": -2.89, "mean_absolute_difference_as_percent_of_the_mean_size": 52.1, "mean_absolute_difference_in_changes_between_members_as_percent_of_their_mean_size": 77.2}}}, {"quantity": "the energy of the whole removal from this site, in eV", "methods_and_checks": ["A model of a step in thermal atomic layer etching. Materials and reagents are varied systematically, so this pair needn't be a known or workable etch. Each value is the energy of its equation's right side less the left, so a large positive one is a very unfavourable step. What isn't in square brackets is a gas. Each gas is the one written molecule, though some would condense or form dimers, as those of Al and Ga do strongly. Plane-wave PAW DFT, with no zero-point terms. Learned potentials proposed the structures, r²SCAN+rVV10 converged them, and any other method is a single point on those. RPBE has no dispersion term, so can put a state that dispersion binds, as it does a large adsorbed molecule, far too high. This sort missed our check against the temperatures at which chlorosilanes and TiCl₄ begin to etch fluoride powders, which tests only an order. Over 17 cases, the energy of an atom's whole removal from one flat face in r²SCAN+rVV10 put 28 of 38 like pairs (74%) in the measured order, where the mark was 75% and chance gives 50%. Those cases rest on seven slabs, and no other ligand or sort of surface was tested. With two or more ligands on the atom, one search alone can miss a far lower form. "], "members": [{"member": "MgF₂", "note": "[surface] + 2 CH₃OH → [vacancy] + Mg(OCH₃)₂ + 2 HF. In r²SCAN+rVV10 the vacancy can heal by 1.0 eV.", "r²SCAN+rVV10": 7.56, "HSE06-D3(BJ)": 7.25, "rev-vdW-DF2": 6.78, "RPBE": 5.81, "ωB97M-V": 7.29}, {"member": "NiF₂", "note": "[surface] + 2 CH₃OH → [vacancy] + Ni(OCH₃)₂ + 2 HF. In r²SCAN+rVV10 the vacancy can heal by 0.9 eV. HSE06-D3(BJ) is less sure here.", "r²SCAN+rVV10": 5.77, "HSE06-D3(BJ)": 5.41, "rev-vdW-DF2": 3.94, "RPBE": 2.8, "ωB97M-V": 5.98}, {"member": "ZnF₂", "note": "[surface] + 2 CH₃OH → [vacancy] + Zn(OCH₃)₂ + 2 HF. In r²SCAN+rVV10 the vacancy can heal by 0.7 eV.", "r²SCAN+rVV10": 4.8, "HSE06-D3(BJ)": 4.36, "rev-vdW-DF2": 3.81, "RPBE": 2.66, "ωB97M-V": 4.67}], "agreement": {"margin": 0.03, "all methods but RPBE": {"on_each_member's_sign": {"agree": 3, "disagree": 0}, "on_each_pair's_order": {"agree": 3, "disagree": 0}}, "all methods": {"on_each_member's_sign": {"agree": 3, "disagree": 0}, "on_each_pair's_order": {"agree": 3, "disagree": 0}}, "HSE06-D3(BJ) against r²SCAN+rVV10": {"on_each_member's_sign": {"agree": 3, "disagree": 0}, "on_each_pair's_order": {"agree": 3, "disagree": 0}, "mean_difference": -0.37, "mean_absolute_difference_as_percent_of_the_mean_size": 6.1, "mean_absolute_difference_in_changes_between_members_as_percent_of_their_mean_size": 4.7}, "rev-vdW-DF2 against r²SCAN+rVV10": {"on_each_member's_sign": {"agree": 3, "disagree": 0}, "on_each_pair's_order": {"agree": 3, "disagree": 0}, "mean_difference": -1.2, "mean_absolute_difference_as_percent_of_the_mean_size": 19.9, "mean_absolute_difference_in_changes_between_members_as_percent_of_their_mean_size": 38.0}, "ωB97M-V against r²SCAN+rVV10": {"on_each_member's_sign": {"agree": 3, "disagree": 0}, "on_each_pair's_order": {"agree": 3, "disagree": 0}, "mean_difference": -0.0633, "mean_absolute_difference_as_percent_of_the_mean_size": 3.4, "mean_absolute_difference_in_changes_between_members_as_percent_of_their_mean_size": 17.4}, "RPBE against r²SCAN+rVV10": {"on_each_member's_sign": {"agree": 3, "disagree": 0}, "on_each_pair's_order": {"agree": 3, "disagree": 0}, "mean_difference": -2.29, "mean_absolute_difference_as_percent_of_the_mean_size": 37.8, "mean_absolute_difference_in_changes_between_members_as_percent_of_their_mean_size": 44.2}}}, {"quantity": "the energy of the whole removal from the bulk crystal, in eV", "methods_and_checks": ["A model of a step in thermal atomic layer etching. Materials and reagents are varied systematically, so this pair needn't be a known or workable etch. Each value is the energy of its equation's right side less the left, so a large positive one is a very unfavourable step. What isn't in square brackets is a gas. Each gas is the one written molecule, though some would condense or form dimers, as those of Al and Ga do strongly. Plane-wave PAW DFT, with no zero-point terms. Learned potentials proposed the structures, r²SCAN+rVV10 converged them, and any other method is a single point on those. RPBE has no dispersion term, so can put a state that dispersion binds, as it does a large adsorbed molecule, far too high. This sort missed our check against the temperatures at which chlorosilanes and TiCl₄ begin to etch fluoride powders, which tests only an order. Over 17 cases, the energy of an atom's whole removal from one flat face in r²SCAN+rVV10 put 28 of 38 like pairs (74%) in the measured order, where the mark was 75% and chance gives 50%. Those cases rest on seven slabs, and no other ligand or sort of surface was tested. With two or more ligands on the atom, one search alone can miss a far lower form. "], "members": [{"member": "MgF₂", "note": "[Mg's share of the crystal] + 2 CH₃OH → Mg(OCH₃)₂ + 2 HF.", "r²SCAN+rVV10": 5.72, "HSE06-D3(BJ)": 5.54, "rev-vdW-DF2": 5.17, "RPBE": 4.48, "ωB97M-V": 5.51}, {"member": "NiF₂", "note": "[Ni's share of the crystal] + 2 CH₃OH → Ni(OCH₃)₂ + 2 HF.", "r²SCAN+rVV10": 3.8, "HSE06-D3(BJ)": 3.6, "rev-vdW-DF2": 2.42, "RPBE": 1.71, "ωB97M-V": 3.99}, {"member": "ZnF₂", "note": "[Zn's share of the crystal] + 2 CH₃OH → Zn(OCH₃)₂ + 2 HF.", "r²SCAN+rVV10": 3.63, "HSE06-D3(BJ)": 3.35, "rev-vdW-DF2": 2.88, "RPBE": 2.1, "ωB97M-V": 3.55}], "agreement": {"margin": 0.03, "all methods but RPBE": {"on_each_member's_sign": {"agree": 3, "disagree": 0}, "on_each_pair's_order": {"agree": 2, "disagree": 1}}, "all methods": {"on_each_member's_sign": {"agree": 3, "disagree": 0}, "on_each_pair's_order": {"agree": 2, "disagree": 1}}, "HSE06-D3(BJ) against r²SCAN+rVV10": {"on_each_member's_sign": {"agree": 3, "disagree": 0}, "on_each_pair's_order": {"agree": 3, "disagree": 0}, "mean_difference": -0.22, "mean_absolute_difference_as_percent_of_the_mean_size": 5.0, "mean_absolute_difference_in_changes_between_members_as_percent_of_their_mean_size": 4.8}, "rev-vdW-DF2 against r²SCAN+rVV10": {"on_each_member's_sign": {"agree": 3, "disagree": 0}, "on_each_pair's_order": {"agree": 2, "disagree": 1}, "mean_difference": -0.893, "mean_absolute_difference_as_percent_of_the_mean_size": 20.4, "mean_absolute_difference_in_changes_between_members_as_percent_of_their_mean_size": 39.7}, "ωB97M-V against r²SCAN+rVV10": {"on_each_member's_sign": {"agree": 3, "disagree": 0}, "on_each_pair's_order": {"agree": 3, "disagree": 0}, "mean_difference": -0.0333, "mean_absolute_difference_as_percent_of_the_mean_size": 3.7, "mean_absolute_difference_in_changes_between_members_as_percent_of_their_mean_size": 19.1}, "RPBE against r²SCAN+rVV10": {"on_each_member's_sign": {"agree": 3, "disagree": 0}, "on_each_pair's_order": {"agree": 2, "disagree": 1}, "mean_difference": -1.62, "mean_absolute_difference_as_percent_of_the_mean_size": 37.0, "mean_absolute_difference_in_changes_between_members_as_percent_of_their_mean_size": 40.7}}}, {"quantity": "the energy to take up the last ligand from another reagent, in eV", "methods_and_checks": ["A model of a step in thermal atomic layer etching. Materials and reagents are varied systematically, so this pair needn't be a known or workable etch. Each value is the energy of its equation's right side less the left, so a large positive one is a very unfavourable step. What isn't in square brackets is a gas. Each gas is the one written molecule, though some would condense or form dimers, as those of Al and Ga do strongly. Plane-wave PAW DFT, with no zero-point terms. Learned potentials proposed the structures, r²SCAN+rVV10 converged them, and any other method is a single point on those. RPBE has no dispersion term, so can put a state that dispersion binds, as it does a large adsorbed molecule, far too high. This sort missed our check against the temperatures at which chlorosilanes and TiCl₄ begin to etch fluoride powders, which tests only an order. Over 17 cases, the energy of an atom's whole removal from one flat face in r²SCAN+rVV10 put 28 of 38 like pairs (74%) in the measured order, where the mark was 75% and chance gives 50%. Those cases rest on seven slabs, and no other ligand or sort of surface was tested. With two or more ligands on the atom, one search alone can miss a far lower form. "], "members": [{"member": "MgF₂", "note": "[Mg with 1 OCH₃] + Si(CH₃)₃(OCH₃) → [Mg with 2 OCH₃] + SiF(CH₃)₃.", "r²SCAN+rVV10": 0.15, "HSE06-D3(BJ)": 0.13, "rev-vdW-DF2": 0.18, "RPBE": 0.43, "ωB97M-V": 0.14}, {"member": "NiF₂", "note": "[Ni with 1 OCH₃] + Si(CH₃)₃(OCH₃) → [Ni with 2 OCH₃] + SiF(CH₃)₃. HSE06-D3(BJ) is less sure here.", "r²SCAN+rVV10": -0.52, "HSE06-D3(BJ)": -0.4, "rev-vdW-DF2": -0.61, "RPBE": -0.25, "ωB97M-V": -0.47}, {"member": "ZnF₂", "note": "[Zn with 1 OCH₃] + Si(CH₃)₃(OCH₃) → [Zn with 2 OCH₃] + SiF(CH₃)₃.", "r²SCAN+rVV10": -0.39, "HSE06-D3(BJ)": -0.33, "rev-vdW-DF2": -0.42, "RPBE": -0.13, "ωB97M-V": -0.39}], "agreement": {"margin": 0.03, "all methods but RPBE": {"on_each_member's_sign": {"agree": 3, "disagree": 0}, "on_each_pair's_order": {"agree": 3, "disagree": 0}}, "all methods": {"on_each_member's_sign": {"agree": 3, "disagree": 0}, "on_each_pair's_order": {"agree": 3, "disagree": 0}}, "HSE06-D3(BJ) against r²SCAN+rVV10": {"on_each_member's_sign": {"agree": 3, "disagree": 0}, "on_each_pair's_order": {"agree": 3, "disagree": 0}, "mean_difference": 0.0533, "mean_absolute_difference_as_percent_of_the_mean_size": 18.9, "mean_absolute_difference_in_changes_between_members_as_percent_of_their_mean_size": 20.9}, "rev-vdW-DF2 against r²SCAN+rVV10": {"on_each_member's_sign": {"agree": 3, "disagree": 0}, "on_each_pair's_order": {"agree": 3, "disagree": 0}, "mean_difference": -0.03, "mean_absolute_difference_as_percent_of_the_mean_size": 14.2, "mean_absolute_difference_in_changes_between_members_as_percent_of_their_mean_size": 17.9}, "ωB97M-V against r²SCAN+rVV10": {"on_each_member's_sign": {"agree": 3, "disagree": 0}, "on_each_pair's_order": {"agree": 3, "disagree": 0}, "mean_difference": 0.0133, "mean_absolute_difference_as_percent_of_the_mean_size": 5.7, "mean_absolute_difference_in_changes_between_members_as_percent_of_their_mean_size": 9.0}, "RPBE against r²SCAN+rVV10": {"on_each_member's_sign": {"agree": 3, "disagree": 0}, "on_each_pair's_order": {"agree": 3, "disagree": 0}, "mean_difference": 0.27, "mean_absolute_difference_as_percent_of_the_mean_size": 76.4, "mean_absolute_difference_in_changes_between_members_as_percent_of_their_mean_size": 3.0}}}, {"quantity": "the energy of the whole removal from this site by that reagent, in eV", "methods_and_checks": ["A model of a step in thermal atomic layer etching. Materials and reagents are varied systematically, so this pair needn't be a known or workable etch. Each value is the energy of its equation's right side less the left, so a large positive one is a very unfavourable step. What isn't in square brackets is a gas. Each gas is the one written molecule, though some would condense or form dimers, as those of Al and Ga do strongly. Plane-wave PAW DFT, with no zero-point terms. Learned potentials proposed the structures, r²SCAN+rVV10 converged them, and any other method is a single point on those. RPBE has no dispersion term, so can put a state that dispersion binds, as it does a large adsorbed molecule, far too high. This sort missed our check against the temperatures at which chlorosilanes and TiCl₄ begin to etch fluoride powders, which tests only an order. Over 17 cases, the energy of an atom's whole removal from one flat face in r²SCAN+rVV10 put 28 of 38 like pairs (74%) in the measured order, where the mark was 75% and chance gives 50%. Those cases rest on seven slabs, and no other ligand or sort of surface was tested. With two or more ligands on the atom, one search alone can miss a far lower form. "], "members": [{"member": "MgF₂", "note": "[surface] + 2 Si(CH₃)₃(OCH₃) → [vacancy] + Mg(OCH₃)₂ + 2 SiF(CH₃)₃. In r²SCAN+rVV10 the vacancy can heal by 1.0 eV.", "r²SCAN+rVV10": 6.46, "HSE06-D3(BJ)": 6.24, "rev-vdW-DF2": 5.77, "RPBE": 4.58, "ωB97M-V": 6.26}, {"member": "NiF₂", "note": "[surface] + 2 Si(CH₃)₃(OCH₃) → [vacancy] + Ni(OCH₃)₂ + 2 SiF(CH₃)₃. In r²SCAN+rVV10 the vacancy can heal by 0.9 eV. HSE06-D3(BJ) is less sure here.", "r²SCAN+rVV10": 4.67, "HSE06-D3(BJ)": 4.4, "rev-vdW-DF2": 2.93, "RPBE": 1.57, "ωB97M-V": 4.95}, {"member": "ZnF₂", "note": "[surface] + 2 Si(CH₃)₃(OCH₃) → [vacancy] + Zn(OCH₃)₂ + 2 SiF(CH₃)₃. In r²SCAN+rVV10 the vacancy can heal by 0.7 eV.", "r²SCAN+rVV10": 3.71, "HSE06-D3(BJ)": 3.34, "rev-vdW-DF2": 2.8, "RPBE": 1.43, "ωB97M-V": 3.64}], "agreement": {"margin": 0.03, "all methods but RPBE": {"on_each_member's_sign": {"agree": 3, "disagree": 0}, "on_each_pair's_order": {"agree": 3, "disagree": 0}}, "all methods": {"on_each_member's_sign": {"agree": 3, "disagree": 0}, "on_each_pair's_order": {"agree": 3, "disagree": 0}}, "HSE06-D3(BJ) against r²SCAN+rVV10": {"on_each_member's_sign": {"agree": 3, "disagree": 0}, "on_each_pair's_order": {"agree": 3, "disagree": 0}, "mean_difference": -0.287, "mean_absolute_difference_as_percent_of_the_mean_size": 5.8, "mean_absolute_difference_in_changes_between_members_as_percent_of_their_mean_size": 5.5}, "rev-vdW-DF2 against r²SCAN+rVV10": {"on_each_member's_sign": {"agree": 3, "disagree": 0}, "on_each_pair's_order": {"agree": 3, "disagree": 0}, "mean_difference": -1.11, "mean_absolute_difference_as_percent_of_the_mean_size": 22.5, "mean_absolute_difference_in_changes_between_members_as_percent_of_their_mean_size": 38.2}, "ωB97M-V against r²SCAN+rVV10": {"on_each_member's_sign": {"agree": 3, "disagree": 0}, "on_each_pair's_order": {"agree": 3, "disagree": 0}, "mean_difference": 0.00333, "mean_absolute_difference_as_percent_of_the_mean_size": 3.7, "mean_absolute_difference_in_changes_between_members_as_percent_of_their_mean_size": 17.5}, "RPBE against r²SCAN+rVV10": {"on_each_member's_sign": {"agree": 3, "disagree": 0}, "on_each_pair's_order": {"agree": 3, "disagree": 0}, "mean_difference": -2.42, "mean_absolute_difference_as_percent_of_the_mean_size": 48.9, "mean_absolute_difference_in_changes_between_members_as_percent_of_their_mean_size": 44.4}}}]}